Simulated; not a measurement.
{"formula": "Bi3O4Cl", "space_group": "C2/c", "property": "quasiparticle band gap", "method": {"name": "G₀W₀ from r²SCAN, without phonons or spin–orbit coupling, but for the values that name the coupling", "program": "dft", "known_error": "In our tests on nine simple compounds of Tl, Pb or Bi, G₀W₀ from r²SCAN was 0.3 eV too wide on average with spin–orbit coupling."}, "notes": ["For the gap with spin–orbit coupling, each band edge is moved as the coupling moves it in r²SCAN.", "Excitons absorb light below this gap: by some tens of meV in a covalent semiconductor, by up to several tenths of an eV in an oxide, and by 1 to 4 eV where molecular ions or separate groups, such as NO₂⁻ or VO₄³⁻, hold them.", "The DFT code gives the quasiparticle levels, and our own scripts extrapolate them in plane waves and k-points and interpolate them onto a denser mesh of k-points.", "Coordinates of k are in the reciprocal axes of the conventional cell."], "values": {"band_gap_eV": 4.01, "gap_type": "indirect, but nearly direct", "valence_top_at": "zone-boundary point k = (0.5, 0.5, 0)", "conduction_bottom_at": "zone-boundary point k = (1, 0, 0)", "least_direct_gap_eV": 4.1, "least_direct_gap_at": "zone-boundary point k = (1, 0, 0)", "numerical_error_eV": 0.09, "quasiparticle_weight_at_valence_top": 0.77, "quasiparticle_weight_at_conduction_bottom": 0.82, "gap_between_the_same_states_in_r²SCAN_eV": 3.0, "gap_between_the_same_states_with_bare_exchange_eV": 10.1, "band_gap_with_spin_orbit_eV": 3.75, "least_direct_gap_with_spin_orbit_eV": 3.83}, "measured": ["Measured: band gap 3.16 eV (powder, optical absorption edge).", "Measured: band gap 2.79 eV (powder, indirect).", "Measured: optical gap 2.79 eV (powder, indirect)."], "structure": {"cell": {"a": 19.452, "b": 5.692, "c": 5.73, "beta": 105.69}, "sites": [["Bi", "4e", 0, 0.704, 0.25], ["Bi", "8f", 0.1455, 0.2051, 0.4365], ["O", "8f", 0.0648, 0.4312, 0.4829], ["O", "8f", 0.0927, 0.039, 0.1082], ["Cl", "4c", 0.25, 0.25, 0]], "relaxed_in": "r²SCAN", "starting_structure": "a measured one from the Crystallography Open Database"}, "ground_state": {"method": "r²SCAN", "program": "dft", "energy_above_hull_meV_per_atom": 2, "band_gap_eV": 3.0, "band_gap_with_spin_orbit_eV": 2.75, "magnetic_order": "none"}, "notes_on_the_results": {"notes": ["On 20 k-points, with the screening and the empty bands cut off at 100 eV, G₀W₀'s gap is an unconverged 3.65 eV. Extrapolating the mesh, from 9 and 20 points, changes that by −0.01 eV. Extrapolating the basis, by runs with harder PAW files and cutoffs of up to 260 eV on a coarser mesh, and by a remainder that is fitted to higher cutoffs in small cells, changes it by +0.38 eV. An edge lies between the mesh's points, where the correction is interpolated. The numerical error is about ±0.09 eV, mostly from the basis."]}, "run_times": {"this_property": ["G₀W₀@r²SCAN quasiparticle energies with their ground state, 3 runs (16 atoms): from 16 s (4 k-points, 770 bands, 100 eV screening cutoff) to 32 s (4 k-points, 846 bands, 105 eV screening cutoff) on 4 vCPUs (AMD EPYC), summing to 72 s.", "G₀W₀@r²SCAN quasiparticle energies with their ground state, 2 runs (16 atoms): 20 s (20 k-points, 770 bands, 100 eV screening cutoff) and 27 s (4 k-points, 1,570 bands, 165 eV screening cutoff) on 16 vCPUs (Intel Xeon).", "G₀W₀@r²SCAN quasiparticle energies with their ground state (16 atoms, 4 k-points, 3,007 bands, 260 eV screening cutoff): 41 s on 60 vCPUs (AMD EPYC).", "r²SCAN single point with band energies (16 atoms, 36 k-points, bands at 7 k-points): 5 s on 16 vCPUs (Intel Xeon).", "r²SCAN single point with band energies (16 atoms, 36 k-points, bands at 1 k-point): 6 s on 4 vCPUs (AMD EPYC 9R45).", "r²SCAN+SOC single point with band energies (16 atoms, 36 k-points, with a search for the band edges over many further k-points): 17 s on 16 vCPUs (Intel Xeon).", "Together these used 65 vCPU-minutes."]}}